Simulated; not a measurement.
{"material": "amorphous Ta₂₆Si₁₁Nb₁₀Te₅₃ oxide", "family": "optical oxide films and glasses", "design": {"base": "Te", "second": "Si", "second_percent": 11, "third": "Nb", "third_percent": 10, "fourth": "Ta", "fourth_percent": 26}, "nominal_atomic_percent": {"Nb": 3.14, "O": 68.55, "Si": 3.46, "Ta": 8.18, "Te": 16.67}, "method": "One cell of this glass, which learned potentials quenched from the melt and DFT then relaxed. One cell's values scatter about the glass's. Springs kept the hot anions from pairing. So fast a quench leaves more disorder than a real glass has, and the composition may really crystallise or unmix. VASP then calculated the cells in r²SCAN+rVV10 at one k-point, without spin. A cell counts as relaxed if no force is over 0.15 eV/Å. A learned potential proposes how the ions follow a strain or a field, and directions in which it slides are pinned. That can leave one cell's modulus a fifth too high. The moduli are Voigt's averages, an upper bound. Neighbours are counted within 1.32 times the cation's usual distance to its three nearest anions, and their means are over the cations. The mean bond length averages each kind of bond's median. The formation energy is from the elements' crystals and molecules, whose runs had their own cutoff and k-meshes, with no correction. The electrons' responses are plain r²SCAN's. The spectrum is of independent electrons on a finer mesh, with the empty bands raised by HSE06's shift. Tauc's line is fitted where α is 30,000 to 200,000 per cm, and no gap is given where it ends well below the cells' lowest transitions. The index is at 633 nm, from ε∞ in a finite field, with that spectrum's dispersion.", "check_against_measurements": {"summary": "Against measurements on dense films and bulk glasses of oxides and oxynitrides, this method's mean error, and its root-mean-square error in a change, were: density 1% low and 5% (45 cases); Young's modulus 18% low and 21% (29 cases); index 1% high and 3% (34 cases); dielectric constant κ 3% low and 37% (76 cases); Tauc gap 13% low and 23% (31 cases, and 1 with no value). Over amorphous materials of all sorts, they were 1% high and 2% for 50 bond lengths, and 1% high and 13% for 53 coordination numbers. No formation energy or thermal conductivity was compared.", "properties": {"density": {"bar": "met", "least_change_taken_as_resolved": "12%"}, "Young's modulus": {"bar": "missed, with an error in a change of 21% (23% among films), against a bar of 11% and 64% for predicting no change", "least_change_taken_as_resolved": "26%"}, "refractive index": {"bar": "missed, with an error in a change of 4.1% among films, against a bar of 3.5% and 19% for predicting no change", "least_change_taken_as_resolved": "7%"}, "dielectric constant κ": {"bar": "missed, with an error in a change of 37% (45% among films), against a bar of 15% and 90% for predicting no change", "least_change_taken_as_resolved": "57%"}, "Tauc gap": {"bar": "missed, with an error in a change of 23%, against a bar of 9% and 39% for predicting no change", "least_change_taken_as_resolved": "26%"}, "mean bond length": {"bar": "missed, with an error in a change of 2.7% among films, against a bar of 2% and 22% for predicting no change", "least_change_taken_as_resolved": "4%"}, "mean coordination number": {"bar": "missed, with an error in a change of 13% (15% among films), against a bar of 10% and 69% for predicting no change", "least_change_taken_as_resolved": "17%"}}}, "atoms_in_the_cell": {"Nb": 4, "O": 70, "Si": 4, "Ta": 8, "Te": 16}, "density_g_per_cm3": 5.655, "youngs_modulus_gpa": 78.589, "mean_coordination": 4.531, "mean_bond_length_angstrom": 1.918, "formation_energy_ev_per_atom": -2.077, "bulk_modulus_gpa": 49.676, "shear_modulus_gpa": 31.783, "failures": [], "structure_from_the_learned_potential": {"cubic_cell_side_angstrom": 11.383, "positions_angstrom": {"Nb": [[1.108, 2.994, 6.318], [4.916, 8.54, 8.405], [10.144, 6.577, 3.572], [0.362, 8.645, 0.87]], "O": [[3.351, 7.338, 8.963], [5.871, 6.592, 8.82], [1.044, 6.68, 7.127], [5.101, 1.676, 0.943], [9.266, 1.657, 10.995], [2.424, 4.038, 7.673], [7.303, 8.595, 0.335], [10.279, 5.348, 0.292], [1.345, 5.382, 9.807], [5.302, 9.843, 1.398], [4.015, 2.376, 3.358], [0.081, 2.412, 2.441], [7.836, 7.537, 6.148], [9.116, 7.552, 2.399], [0.312, 7.973, 2.993], [9.134, 3.664, 1.899], [5.554, 1.048, 7.109], [9.292, 1.15, 8.586], [11.21, 5.237, 2.941], [4.293, 8.12, 6.632], [3.23, 1.327, 8.973], [6.984, 1.79, 9.49], [0.358, 2.564, 8.072], [4.93, 4.437, 4.711], [2.234, 4.28, 5.059], [2.597, 9.302, 3.392], [4.124, 10.227, 8.358], [0.064, 2.977, 11.184], [1.155, 0.082, 3.151], [7.344, 4.561, 6.593], [5.3, 8.869, 3.883], [3.607, 6.486, 0.408], [0.224, 1.613, 5.573], [9.061, 1.232, 5.653], [8.243, 6.371, 9.979], [1.252, 6.943, 0.847], [5.469, 3.476, 8.1], [3.839, 10.572, 5.623], [9.854, 6.1, 7.697], [2.814, 1.82, 6.27], [10.726, 10.369, 4.935], [10.904, 9.137, 7.52], [10.069, 8.588, 0.039], [1.707, 4.412, 1.236], [8.77, 10.126, 9.32], [0.447, 0.691, 9.959], [8.654, 5.543, 4.28], [1.772, 11.021, 7.71], [1.43, 10.097, 0.825], [1.584, 8.978, 5.531], [10.65, 7.02, 5.337], [6.551, 4.204, 10.602], [8.526, 10.955, 0.559], [9.758, 4.016, 9.352], [1.159, 8.373, 10.244], [6.5, 3.575, 2.817], [4.298, 4.73, 2.134], [8.292, 1.329, 3.082], [3.887, 4.367, 10.009], [5.737, 0.096, 3.362], [6.383, 10.891, 10.559], [5.025, 8.642, 10.43], [3.36, 6.803, 4.616], [11.258, 4.491, 6.138], [10.593, 9.917, 2.196], [6.66, 2.252, 5.144], [2.307, 1.446, 0.991], [6.643, 9.148, 8.006], [7.58, 9.707, 2.878], [8.665, 10.245, 6.624]], "Si": [[6.009, 9.527, 11.33], [5.986, 9.937, 2.872], [11.003, 6.018, 6.591], [4.919, 3.728, 3.227]], "Ta": [[2.307, 6.901, 10.397], [10.497, 2.237, 9.588], [8.126, 0.31, 10.132], [0.683, 9.709, 3.776], [8.817, 9.315, 1.394], [11.114, 4.013, 1.371], [3.677, 8.787, 4.867], [3.775, 0.454, 7.04]], "Te": [[6.935, 2.635, 7.128], [7.159, 6.014, 5.363], [0.529, 0.815, 1.486], [2.211, 3.634, 9.483], [10.083, 5.852, 9.768], [3.917, 0.906, 2.113], [1.282, 8.612, 7.432], [5.347, 2.81, 9.97], [10.337, 0.066, 6.503], [3.569, 5.319, 5.817], [7.691, 2.546, 1.693], [8.549, 8.797, 7.857], [6.417, 6.188, 10.532], [2.1, 11.249, 9.583], [2.677, 5.841, 1.998], [7.465, 0.583, 4.65]]}}, "structure_relaxed_by_dft": {"cubic_cell_side_angstrom": 11.435, "positions_angstrom": {"Nb": [[1.12, 3.013, 6.367], [4.937, 8.583, 8.453], [10.191, 6.623, 3.601], [0.359, 8.673, 0.874]], "O": [[3.357, 7.43, 9.046], [5.866, 6.612, 8.851], [1.073, 6.733, 7.161], [5.119, 1.673, 0.938], [9.302, 1.697, 11.06], [2.424, 4.051, 7.702], [7.365, 8.658, 0.35], [10.275, 5.363, 0.284], [1.333, 5.393, 9.818], [5.339, 9.88, 1.41], [4.043, 2.368, 3.349], [0.062, 2.431, 2.443], [7.926, 7.499, 6.24], [9.169, 7.618, 2.439], [0.323, 8.007, 3.013], [9.164, 3.637, 1.887], [5.567, 1.072, 7.152], [9.335, 1.174, 8.65], [11.218, 5.272, 2.925], [4.307, 8.167, 6.677], [3.227, 1.307, 9.009], [7.018, 1.829, 9.587], [0.369, 2.614, 8.144], [4.918, 4.48, 4.658], [2.252, 4.283, 5.081], [2.599, 9.36, 3.426], [4.149, 10.278, 8.391], [0.065, 3.005, 11.228], [1.151, 0.09, 3.156], [7.443, 4.523, 6.602], [5.301, 8.944, 3.914], [3.611, 6.466, 0.366], [0.185, 1.626, 5.672], [9.094, 1.185, 5.662], [8.245, 6.34, 9.968], [1.304, 6.993, 0.861], [5.545, 3.494, 8.113], [3.835, 10.613, 5.677], [9.948, 6.126, 7.755], [2.809, 1.822, 6.323], [10.812, 10.439, 4.967], [10.961, 9.15, 7.545], [10.1, 8.622, 0.057], [1.68, 4.459, 1.225], [8.794, 10.192, 9.347], [0.456, 0.717, 10.002], [8.694, 5.591, 4.315], [1.76, 11.063, 7.756], [1.447, 10.099, 0.836], [1.599, 9.007, 5.573], [10.717, 7.045, 5.368], [6.541, 4.246, 10.629], [8.602, 11.021, 0.562], [9.796, 4.048, 9.4], [1.073, 8.361, 10.274], [6.526, 3.566, 2.803], [4.297, 4.68, 2.056], [8.298, 1.359, 3.129], [3.911, 4.414, 9.963], [5.766, 0.114, 3.373], [6.435, 10.955, 10.631], [5.1, 8.689, 10.471], [3.36, 6.834, 4.656], [11.343, 4.526, 6.178], [10.651, 9.953, 2.215], [6.703, 2.264, 5.195], [2.312, 1.472, 1.032], [6.688, 9.151, 8.041], [7.613, 9.778, 2.89], [8.719, 10.244, 6.635]], "Si": [[6.064, 9.581, 11.394], [6.012, 9.994, 2.89], [11.089, 6.057, 6.63], [4.936, 3.727, 3.193]], "Ta": [[2.274, 6.928, 10.437], [10.55, 2.269, 9.64], [8.174, 0.333, 10.199], [0.703, 9.746, 3.786], [8.872, 9.371, 1.414], [11.132, 4.048, 1.359], [3.684, 8.83, 4.917], [3.792, 0.458, 7.088]], "Te": [[6.998, 2.63, 7.154], [7.22, 6.019, 5.426], [0.545, 0.855, 1.515], [2.232, 3.669, 9.518], [10.097, 5.882, 9.798], [3.946, 0.904, 2.11], [1.289, 8.663, 7.47], [5.381, 2.845, 9.974], [10.377, 0.048, 6.525], [3.591, 5.326, 5.808], [7.718, 2.525, 1.702], [8.596, 8.856, 7.922], [6.429, 6.213, 10.55], [2.086, 11.311, 9.618], [2.72, 5.837, 1.968], [7.478, 0.585, 4.678]]}}, "run_times": ["melt and quench on the learned potential PET-MAD-S 1.6 (with VASP's single points, to correct its pressure), 6 runs (98 to 102 atoms): 7,833 to 10,897 s each on 4 vCPUs (AMD EPYC).", "r²SCAN+rVV10 relaxation in VASP, 6 runs (98 to 102 atoms): 299 to 1,505 s each on 16 vCPUs (AMD EPYC, Intel Xeon).", "r²SCAN response to a field in VASP, 4 runs (98 to 102 atoms): 2,024 to 2,932 s each on 16 vCPUs (AMD EPYC).", "r²SCAN+rVV10 force constants in VASP, 4 runs (98 to 102 atoms): 632 to 853 s each on 16 vCPUs (AMD EPYC).", "r²SCAN+rVV10 elastic constants in VASP, 6 runs (98 to 102 atoms): 853 to 1,221 s each on 16 vCPUs (AMD EPYC, Intel Xeon).", "HSE06 levels in VASP, 4 runs (98 to 102 atoms): 233 to 356 s each on 16 vCPUs (AMD EPYC).", "r²SCAN optical spectrum in VASP, 4 runs (98 to 102 atoms): 849 to 983 s each on 16 vCPUs (AMD EPYC)."]}